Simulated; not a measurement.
{"formula": "PaFeAsN", "space_group": "P4/nmm", "property": "optical response and colour of a metal", "method": {"name": "r²SCAN", "program": "dft", "known_error": "In our tests on 21 metals, its reflectance near 633 nm missed the measured one by 4 percentage points in the median, but by 19 to 28 in copper, TiN and AuAl₂, and in an earlier test by 38 in VN."}, "notes": ["The spectrum is that of independent particles, without local fields or spin–orbit coupling. The free electrons' damping isn't calculated, but taken as 0.1 eV. The transitions between bands are smeared by 0.1 eV, and their lifetimes, which would smooth peaks and dips, are left out.", "A reflectance is a flat surface's at normal incidence, and the colour is that of its mirror reflection in daylight. They and ε are means over polarisations. The film is free-standing and has that mean ε, and the sunlight is AM1.5G. The sphere is far smaller than the wavelength, and a value for a range is a mean over photon energy. The dip is the lowest clear local minimum from 390 to 750 nm, and its place is only rough.", "These are the figures of the magnetic order that is given, and can change much with that order. The plasma energy and colour can be far off if the moments are false. Correlation, which makes the electrons of a narrow f band heavier, is left out, so the real plasma energies are probably lower. r²SCAN misplaces the f levels of Pa, so the transitions from or to them are unreliable.", "The remaining notes are on the crystal's structure and ground state.", "Few compounds of Pa have been made, so a missing competing phase is likelier than usual.", "DFT can miss strong correlation in the 5f bands of protactinium, so the real states at the Fermi level may be quite different.", "In square sheets of Fe in tetrahedra, r²SCAN gives moments that are too large, and often a gap. Real crystals with such sheets are mostly metals, with smaller moments or, as in FeSe and LiFeAs, no magnetic order.", "r²SCAN can give a metal moments that are too large, or that the real one lacks, and can choose the wrong order."], "caution": "Some of these results are doubtful; see the notes after them.", "structure": {"origin_choice": 2, "cell": {"a": 3.833, "c": 8.631}, "sites": [["Pa", "2c", 0.25, 0.25, 0.3578], ["Fe", "2a", 0.75, 0.25, 0], ["As", "2c", 0.25, 0.25, 0.8157], ["N", "2b", 0.75, 0.25, 0.5]], "relaxed_in": "r²SCAN", "starting_structure": "a calculated one from the Alexandria database"}, "values": {"unscreened_plasma_energy_of_free_electrons_eV": null, "polarisation_of_plasmon_and_onset": "none, as they are those of the mean ε", "lowest_plasmon_eV": null, "interband_onset_eV": null, "reflectance_percent": {"450 nm": 34, "550 nm": 37, "633 nm": 51, "650 nm": 52}, "permittivity_at_633_nm": {"ε1": 0.04, "ε2": 17}, "dip_in_reflectance": {"wavelength_nm": 450, "reflectance_percent": 34}, "interband_ε2": {"0.5 eV": 13, "0.75 eV": 15, "1 eV": 20, "1.25 eV": 26, "1.5 eV": 24, "2 eV": 16, "3 eV": 11, "5 eV": 9.4}, "colour_CIELAB": {"L*": 69, "a*": 9, "b*": 7, "C*": 11}, "sunlight_absorbed_by_an_opaque_piece_percent": 53, "daylight_through_a_10_nm_film_percent": 38, "width_of_hyperbolic_range_eV": 0.0, "absorption_of_a_small_sphere_in_water_um2_per_um3": {"400 to 700 nm": 14, "700 to 1350 nm": 4.0}, "mean_interband_ε2_from_800_to_2500_nm": 21}, "ground_state": {"method": "r²SCAN", "program": "dft", "energy_above_hull_meV_per_atom": 0, "magnetic_order": "ferromagnetic", "kind_of_order_is_decided_in_this_method": false}, "notes_on_the_results": {"notes": ["In this method it is a semimetal, whose few free carriers depend on how the Fermi level is smeared. Their plasma energy comes out about 1.3 eV (1.4 across c and 1.0 along c), which is too rough to count as a value, and the plasmon gets none either.", "Up to 8 eV, the mean ε₂ of the transitions between bands has local peaks of 27 at 1.3 eV and 12 at 3.2 eV. It is already over 1 at 0.3 eV, the lowest energy that is looked at, so no onset is given.", "At 633 nm, by axis, ε is 0.22 + 17i across c and −0.33 + 17i along c.", "Between 0.5 and 5 eV, a small sphere of it in water absorbs with its most prominent peak at 2.20 eV, where its cross-section for each volume is 17 μm² per μm³ and ε is 1.9 + 9.6i for the polarisation that absorbs most. By 5 eV that cross-section has risen further, to 38. The sphere's plasmon needs ε₁ near −3.5 and a small ε₂.", "From 7.17 eV to 7.38 eV, ε₁ is negative for one polarisation and positive for another, and that is the widest of several such stretches. But to count as hyperbolic it has to be larger in size than ε₂ in both, and no such range is 0.05 eV wide. Within that stretch it comes nearest at 7.28 eV, where ε is 0.51 + 8.0i across c and −0.21 + 7.4i along c.", "The remaining notes are on the crystal's structure and ground state.", "The magnetic order is undecided, since the lowest states are too close to rank with confidence."]}, "run_times": {"this_property": ["r²SCAN single point with independent-particle optics (8 atoms, 648 k-points, 73 empty bands, k·p interpolation between the k-points, spin-polarised): 67 min on 4 vCPUs (Intel Xeon)."]}}